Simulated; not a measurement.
{"formula": "Ni5PdAl6", "space_group": "Cmmm", "property": "orbital make-up of the electronic states", "method": {"name": "r²SCAN, with Löwdin's projections of the states", "program": "our DFT code", "known_error": "In our tests on 61 crystals, our DFT code and VASP agreed within 0.05 eV on a centre and 1 point on a share nine times in ten, but another choice of orbitals often changes a share by 10 to 60% of itself, and typically moves a centre by 0.1 eV, or by 0.3 for an early metal's d and 0.7 for a metal's p."}, "notes": ["Our DFT code projects the states on free atoms' orbitals, made orthogonal by Löwdin's method, and our own script averages over energy, so counts and shares are approximate.", "A shell's centre is the mean energy of the middle 80% of its filled states, over all its element's atoms, and its marks are the means around their 10% and 90% points. Its count includes its share of the bonds, so a formally empty shell has one too.", "Energies are from the Fermi level, and states are counted down to −12 eV, or −17 for Al 3p. A shell may have gaps between its marks, so its centre is a mean and needn't be a level. Weight in a distant band can pull a mark far out, and the centre too.", "Densities of states are of both spins, and are converged to about 5%, except beside narrow peaks and in dips. Those at the Fermi level are averaged over about 0.1 eV, so beside a steep edge they take in its tail.", "The rest of the states lies in shells that aren't named, such as most elements' outer s, or in no orbital, as between the atoms. Most metals' empty p shells aren't projected on, so their neighbours' counts and shares take in part of that weight."], "values": {"filled_shells": {"Ni 3d": {"electrons_per_atom": 9.0, "centre_eV": -2.33, "lower_mark_eV": -4.0, "upper_mark_eV": -1.0}, "Pd 4d": {"electrons_per_atom": 9.3, "centre_eV": -4.62, "lower_mark_eV": -6.4, "upper_mark_eV": -2.3}, "Al 3p": {"electrons_per_atom": 2.4, "centre_eV": -4.54, "lower_mark_eV": -8.4, "upper_mark_eV": -1.2}}, "states_at_the_fermi_level_per_eV_per_atom": 0.38, "mean_states_per_eV_per_atom_in_ranges_from_the_fermi_level": {"−1.5 to 0 eV": 0.48, "−0.3 to 0 eV": 0.44, "0 to 0.3 eV": 0.34, "0 to 1.5 eV": 0.24}, "shares_at_the_fermi_level_percent": {"Ni 3d": 50, "Al 3p": 32, "Pd 4d": 4, "the rest": 14}, "states_at_the_fermi_level_per_eV_per_atom_of_its_element": {"Ni 3d": 0.46, "Pd 4d": 0.18, "Al 3p": 0.24}}, "structure": {"cell": {"a": 4.094, "b": 12.289, "c": 5.81}, "sites": [["Ni", "2a", 0, 0, 0], ["Ni", "4i", 0, 0.3351, 0], ["Ni", "4j", 0, 0.333, 0.5], ["Pd", "2d", 0, 0, 0.5], ["Al", "4l", 0, 0.5, 0.2396], ["Al", "8n", 0, 0.1708, 0.2448]], "relaxed_in": "r²SCAN", "starting_structure": "a calculated one from the Alexandria database"}, "ground_state": {"method": "r²SCAN", "program": "our DFT code", "energy_above_hull_meV_per_atom": 23, "magnetic_order": "none"}, "notes_on_the_results": {"notes": ["Within 1.5 eV of the Fermi level the density of states, per eV and atom and averaged over about 0.1 eV, is highest (0.92) at −0.65 eV. It stays above half of that from −0.83 to −0.18 eV. Within 1.5 eV of the Fermi level it is lowest (0.15) at the upper end of that range."]}, "run_times": {"this_property": ["Our DFT code, r²SCAN single point with density of states (12 atoms, 486 k-points, 3,468-point k-mesh for the density of states): 36 s on 16 vCPUs (AMD EPYC)."]}}